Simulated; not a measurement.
{"formula": "Cu2ZnGeSe2S2", "space_group": "Pmn2_1", "property": "point defect", "of": {"defect": "Mg on Cu's site"}, "method": {"name": "r²SCAN supercell at one k-point, searched from several starting structures in PBEsol, corrected for its size, and set against HSE06's band edges", "program": "VASP 6.6.1, with our DFT code for the band edges and the permittivity, and pydefect 0.10.1 for the correction"}, "notes": ["Charges from +1 to −1 were calculated, in a supercell of 64 atoms whose images lie 12.0 Å apart. There, at one mean-value k-point, away from Γ, VASP relaxed ten defect structures with PBEsol, and then, with r²SCAN, the best at each charge that the defect held. A relaxation stops, often at its first step in the second functional, once it is predicted to gain under 4 meV more in the first or 8 meV in the second, and that gain is counted. One that runs out of steps may have up to 50 meV left. The size correction (after Kumagai and Oba) uses a static permittivity of 10.4 to 11.2 by axis.", "Only the nearest neighbours are listed, so longer bonds may be left out.", "The remaining notes are on the crystal's structure and ground state.", "r²SCAN puts Cu's and Ag's filled d levels too high, so such a compound's gap is typically 0.6 to 1.1 eV too narrow, and can close."], "caution": "Some of these results are doubtful; see the notes after them.", "structure": {"cell": {"a": 7.672, "b": 6.646, "c": 6.309}, "sites": [["Cu", "4b", 0.249, 0.1895, 0], ["Zn", "2a", 0, 0.3541, 0.485], ["Ge", "2a", 0, 0.6616, 0.9889], ["Se", "4b", 0.2479, 0.8385, 0.1195], ["S", "2a", 0, 0.3431, 0.1126], ["S", "2a", 0, 0.6768, 0.6288]], "relaxed_in": "r²SCAN", "starting_structure": "a calculated one from the Materials Project"}, "values": {"host_band_gap_eV": 1.45, "stable_charges": [1, 0], "further_charges_may_be_stable": true, "transition_levels": [{"charges": "+1/0", "above_valence_band_eV": 1.44, "below_conduction_band_eV": 0.02, "kind": "shallow donor"}], "formation_energy_with_fermi_level_at_valence_band_top_eV": {"+1": 0.06, "0": 1.5}, "formation_energy_with_fermi_level_in_mid_gap_eV": 0.79, "growth_for_these_energies": {"favours_the_defect": "most", "chemical_potentials_from_elements_at_0_K_eV": {"Mg": -2.65, "Cu": -0.2}, "in_equilibrium_with": ["the phases into which the crystal would decompose, in its place", "elemental Ge", "solid GeSe₂ from the Materials Project", "solid ZnS from the Materials Project", "solid Cu₅Ge₂Se₇ (structure by analogy)", "solid Cu₂ZnGeS₄ from our own calculations", "solid Mg₂GeS₄ from the Materials Project"]}}, "ground_state": {"method": "r²SCAN", "program": "our DFT code", "energy_above_hull_meV_per_atom": 7, "magnetic_order": "none"}, "notes_on_the_results": {"notes": ["Aligned by the mean electrostatic potential, HSE06's valence-band top lies 0.63 eV below r²SCAN's, and its conduction-band bottom 0.19 eV above r²SCAN's, whose gap is 0.64 eV with the supercell's settings. Unless it is said below, a deep level stays put while those edges move, so its depth changes by that edge's shift.", "The level (+1/0) is shallow: no deeper state of its electron was found by a search that began in PBEsol, and a hydrogen-like model with a calculated band mass of 0.16 free-electron masses binds it by roughly 0.018 eV.", "At a charge of +1, it has 2 S at 2.41 Å and 2 Se at 2.52 Å, where Cu had 2 S at 2.28 Å and 2 Se at 2.41 to 2.45 Å.", "These energies put the crystal 7 meV per atom above its competing phases of other formulas, which is within the functional's error, so it is taken as level with them, which narrows the chemical potentials' range or fixes them.", "At a charge of −1 the extra electrons spread widely from each of the search's usual starting structures that settled in PBEsol, whose conduction band lies too low. So four distorted starting structures were relaxed again at a k-point where that band lies 0.52 eV higher. None gave a settled structure with those electrons localised in the gap. A DX centre isn't ruled out.", "The remaining notes are on the crystal's structure and ground state.", "Learned potentials relaxed some other structures of this formula and put them higher, and DFT didn't calculate them, so one may still be lower."], "on_the_method": {"known_error": "Twenty donors' levels were 0.15 eV from measured ones on average, but the seven deeper than 0.1 eV were 0.4 off and the worst 1.4; formation energies were 0.5 eV off for Schottky and Frenkel pairs, nearly all in halides, and a like calculation of neutral oxygen vacancies was 0.8 eV off."}}, "run_times": {"this_property": ["Our DFT code, r²SCAN single point (16 atoms, 36 k-points): 24 s on 4 vCPUs (Intel Xeon Platinum 8488C).", "Our DFT code, HSE06 single point (16 atoms, 54 k-points): 2.1 min on 16 vCPUs (Intel Xeon).", "Our DFT code, r²SCAN single point with band energies (16 atoms, 64 k-points, bands at 4 k-points): 47 s on 4 vCPUs (Intel Xeon Platinum 8259CL).", "Our DFT code, r²SCAN DFPT Γ-point phonons, permittivity and Born charges with their ground state (16 atoms, 120 k-points, further k-points of its own for the field's response): 3.0 min on 16 vCPUs (AMD EPYC).", "pydefect, finite-size charge corrections, 9 runs: 2 to 3 s each on 4 vCPUs, summing to 22 s.", "Its runs, timed or not, include those on the perfect crystal, and any on an element, but not those behind its hull of competing phases."]}}